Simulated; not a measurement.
{"formula": "Cs3Ag2MnBr9", "space_group": "P-3m1", "property": "relaxed structure and formation energy", "method": {"name": "r²SCAN+U+rVV10 (U = 1.7 eV on Mn)", "program": "dft", "known_error": "On oxides and halides with a U in our tests, it missed measured formation enthalpies by 0.03 eV per atom and volumes by 2% on average. Its competing phases and elements may have used any of our builds. Put on one zero, their energies agreed within 0.13 meV per atom in nine of ten, but about one magnetic run in fifty ended in another state."}, "notes": ["A learned potential took the relaxation's first steps, and DFT finished it. No distortion of lower symmetry was looked for, except any that an order of spins or orbitals brings, so the crystal may be unstable against one.", "The hull is built from a list of measured and predicted phases of these elements, in the same method. Most of those were relaxed by a learned potential and then loosely by DFT, which in a few left the potential's cell as it was.", "The energies of the metals with a U, and of O₂, F₂ and Cl₂, each have a shift that is fitted to measured formation enthalpies.", "The states at the Fermi level are averaged over about 0.1 eV.", "A label such as Cs1 counts that element's sites, in the structure's order.", "The formation energy is relative to bcc Cs, fcc Ag, Mn's fitted energy and solid Br₂.", "Our list of phases has no other structure of this formula, so none was compared.", "r²SCAN+U+rVV10 can choose the wrong magnetic order, or give one to a crystal that really has none."], "caution": "Some of these results are doubtful; see the notes after them.", "structure": {"cell": {"a": 7.577, "c": 9.331}, "sites": [["Cs", "1a", 0, 0, 0], ["Cs", "2d", "1/3", "2/3", 0.333], ["Ag", "2d", "1/3", "2/3", 0.834], ["Mn", "1b", 0, 0, 0.5], ["Br", "3e", 0.5, 0, 0], ["Br", "6i", 0.1634, 0.8366, 0.6626]], "relaxed_in": "r²SCAN+U+rVV10 (U = 1.7 eV on Mn)", "before_relaxation": {"source": "a calculated one from the Alexandria database", "space_group": "P-3m1", "cell": {"a": 7.731, "c": 9.483}, "sites": [["Cs", "1a", 0, 0, 0], ["Cs", "2d", "1/3", "2/3", 0.3253], ["Ag", "2d", "1/3", "2/3", 0.8322], ["Mn", "1b", 0, 0, 0.5], ["Br", "3e", 0.5, 0, 0], ["Br", "6i", 0.1577, 0.8423, 0.6551]]}}, "values": {"formation_energy_eV_per_atom": -1.266, "energy_above_hull_meV_per_atom": 16, "band_gap_eV": 0.0, "states_at_fermi_level_per_eV_per_atom": 0.27, "unenhanced_sommerfeld_coefficient_mJ_per_K2_per_mol_of_atoms": 0.64, "density_g_per_cm3": 4.97, "volume_Å3_per_atom": 30.93, "magnetic_order": "antiferromagnetic", "kind_of_order_is_decided_in_this_method": true, "net_moment_μB_per_formula_unit": 0.0, "dimensions_of_bonding": 3, "is_polar": false, "nearest_neighbours_Å": {"Mn–Br": 2.63, "Ag–Br": 2.68, "Cs–Br": 3.79}, "neighbours": {"Cs1": "12 Br (6 at 3.79 and 6 at 3.81 Å) [CsBr₁₂ cuboctahedron]", "Cs2": "12 Br (6 at 3.79 and 6 at 3.80 Å) [CsBr₁₂ cuboctahedron]", "Ag": "6 Br (3 at 2.68 and 3 at 2.74 Å) [AgBr₆ octahedron]", "Mn": "6 Br at 2.63 Å [MnBr₆ octahedron]", "Br1": "2 Ag at 2.68 Å (180° apart) and 4 Cs (2 at 3.79 and 2 at 3.80 Å)", "Br2": "1 Mn at 2.63 Å, 1 Ag at 2.74 Å (Mn–Br–Ag 180°) and 4 Cs (2 at 3.79, 1 at 3.80 and 1 at 3.81 Å)"}, "lowest_mixture_of_other_formulas": [{"formula": "CsAgBr3", "space_group": "Pm-3m", "share_of_atoms": 0.667, "formation_energy_eV_per_atom": -1.103, "structure_is_from": "the Materials Project"}, {"formula": "CsMnBr3", "space_group": "P6_3/mmc", "share_of_atoms": 0.333, "formation_energy_eV_per_atom": -1.643, "structure_is_from": "the Materials Project"}], "energy_above_that_mixture_meV_per_atom": 16}, "notes_on_the_results": {"notes": ["Through its 6 Br, Ag shares corners with 3 Ag (Ag–Br–Ag 180°) and 3 Mn. Through its 6 Br, Mn shares corners with 6 Ag. That count leaves out Cs.", "Occupations of the d shells' natural orbitals, out of 1 for each spin, with U = 1.7 eV on Mn: Mn, majority 1.00 × 3, 0.94 × 2 and minority 0.13 × 2, 0.04 × 3.", "The electrons with a U may settle in several states, and this is the lowest that a search found in this cell.", "Its Fermi level lies about 0.5 eV below a gap of about 2.2 eV, with 4 holes between them for every 30 atoms.", "The crystal comes out as a metal with its U, which suits insulators: a U favours moments, and an order of charges or orbitals that would open a gap can be missed."]}, "run_times": {"relaxation_and_ground_state": ["The learned potential PET-OMat, first guess at the structure, which DFT may not use (15 atoms): 7 s on 4 vCPUs (AMD EPYC).", "r²SCAN+U+rVV10 single point, 8 runs (spin-polarised): from 12 s (15 atoms, 18 k-points) to 27 s (30 atoms, 9 k-points, light settings) on 4 vCPUs (Intel Xeon), summing to 3.1 min.", "r²SCAN+U+rVV10 single point, 15 runs (spin-polarised): from 9 s (15 atoms, 4×4×4 k-mesh, light settings) to 61 s (30 atoms, 144 k-points) on 16 vCPUs, summing to 6.3 min.", "r²SCAN+U+rVV10 search for the lowest filling of the orbitals, 2 runs (spin-polarised, light settings): 24 s (15 atoms, 9 k-points) and 38 s (30 atoms, 4 k-points) on 4 vCPUs (Intel Xeon).", "r²SCAN+U+rVV10 relaxation (15 atoms, 100 k-points, spin-polarised, 6 steps): 42 s on 16 vCPUs (Intel Xeon).", "r²SCAN+U+rVV10 single point with band energies (30 atoms, 144 k-points, bands at 51 k-points, spin-polarised): 2.6 min on 16 vCPUs (Intel Xeon).", "Together these used 2.9 vCPU-hours."]}}